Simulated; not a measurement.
{"formula": "Sn5SbSe7", "space_group": "Cmcm", "property": "Bader charges", "method": {"name": "r²SCAN+rVV10, with Bader's analysis of the density", "program": "our DFT code", "known_error": "In our tests on over 100 crystals, our DFT code's and VASP's mean charges of an element differed by 0.01 e in the median, and by about 0.3 e at most, in perchlorates, where our DFT code's match a calculation with all the electrons."}, "notes": ["Sites are numbered by element in the order of the structure's list, and are given only where an element's atoms differ by 0.05 e or more.", "A Bader charge is not an oxidation state: in a salt it's usually smaller, and in an alloy it also counts how the atoms share the space.", "Our own script averages the atoms' charges, and gives any maximum of the density on a bond between two like atoms of a non-metal or metalloid to those atoms.", "Electrons between the atoms, as in an electride, count as an atom's unless the density has a maximum there.", "The values leave out spin–orbit coupling."], "structure": {"cell": {"a": 4.078, "b": 13.686, "c": 24.798}, "sites": [["Sn", "4a", 0, 0, 0], ["Sn", "8f", 0, 0.2717, 0.0775], ["Sn", "8f", 0, 0.4579, 0.6497], ["Sb", "4c", 0, 0.7927, 0.25], ["Se", "4c", 0, 0.4365, 0.25], ["Se", "8f", 0, 0.0894, 0.6097], ["Se", "8f", 0, 0.1875, 0.1801], ["Se", "8f", 0, 0.3641, 0.538]], "relaxed_in": "r²SCAN+rVV10", "starting_structure": "a calculated one from the Alexandria database"}, "values": {"mean_charges_e": {"Sn": 0.97, "Sb": 0.93, "Se": -0.82}, "charges_of_unlike_sites_e": {"Se1": -0.73, "Se2": -0.86, "Se3": -0.77, "Se4": -0.87}, "mean_basin_volumes_Å3": {"Sn": 22.4, "Sb": 24.9, "Se": 29.9}}, "ground_state": {"method": "r²SCAN+rVV10", "program": "our DFT code", "energy_above_hull_meV_per_atom": 62, "magnetic_order": "none"}, "run_times": {"this_property": ["Our DFT code, r²SCAN+rVV10 single point with Bader charges (26 atoms, 160 k-points): 78 s on 16 vCPUs (Intel Xeon)."]}}